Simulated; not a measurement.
{"formula": "EuZn5", "space_group": "P6/mmm", "property": "relaxed structure and formation energy", "method": {"name": "r²SCAN", "program": "dft", "known_error": "On alloys and other crystals with few anions or none in our tests, it missed measured formation enthalpies by 0.05 eV per atom and volumes by 1.5% on average. Its competing phases and elements may have used one too. Put on one zero, their energies agreed within 0.13 meV per atom in nine of ten, but about one magnetic run in fifty ended in another state."}, "notes": ["A learned potential took the relaxation's first steps, and DFT finished it. No distortion of lower symmetry was looked for, except any that an order of spins or orbitals brings, so the crystal may be unstable against one.", "The hull is built from a list of measured and predicted phases of these elements, in the same method. Most of those were relaxed by a learned potential and then loosely by DFT, which in a few left the potential's cell as it was.", "The states at the Fermi level are averaged over about 0.1 eV.", "A label such as Zn1 counts that element's sites, in the structure's order.", "r²SCAN puts Eu's filled 4f levels too high, which narrows the gap of a compound of divalent Eu or closes it, and its volume can be 5% too small.", "r²SCAN can choose the wrong magnetic order in a metal."], "caution": "Some of these results are doubtful; see the notes after them.", "structure": {"cell": {"a": 5.373, "c": 4.198}, "sites": [["Eu", "1a", 0, 0, 0], ["Zn", "2c", "1/3", "2/3", 0], ["Zn", "3g", 0.5, 0, 0.5]], "relaxed_in": "r²SCAN", "before_relaxation": {"source": "a measured one from the Crystallography Open Database", "space_group": "P6/mmm", "cell": {"a": 5.437, "c": 4.316}, "sites": [["Eu", "1a", 0, 0, 0], ["Zn", "2c", "1/3", "2/3", 0], ["Zn", "3g", 0.5, 0, 0.5]]}}, "values": {"formation_energy_eV_per_atom": -0.291, "energy_above_hull_meV_per_atom": 0, "cohesive_energy_eV_per_atom": 1.88, "band_gap_eV": 0.0, "states_at_fermi_level_per_eV_per_atom": 0.43, "unenhanced_sommerfeld_coefficient_mJ_per_K2_per_mol_of_atoms": 1.01, "density_g_per_cm3": 7.58, "volume_Å3_per_atom": 17.49, "magnetic_order": "antiferromagnetic", "kind_of_order_is_decided_in_this_method": true, "net_moment_μB_per_formula_unit": 0.0, "dimensions_of_bonding": 3, "is_polar": false, "nearest_neighbours_Å": {"Zn–Zn": 2.61, "Eu–Zn": 3.1}, "neighbours": {"Eu": "18 Zn (6 at 3.10 and 12 at 3.41 Å)", "Zn1": "9 Zn (6 at 2.61 and 3 at 3.10 Å) and 3 Eu at 3.10 Å", "Zn2": "8 Zn (4 at 2.61 and 4 at 2.69 Å) and 4 Eu at 3.41 Å [icosahedron]"}, "lowest_mixture_of_other_formulas": [{"formula": "Eu3Zn11", "space_group": "Immm", "share_of_atoms": 0.636, "formation_energy_eV_per_atom": -0.291, "structure_is_by_analogy": true}, {"formula": "EuZn11", "space_group": "I4_1/amd", "share_of_atoms": 0.364, "formation_energy_eV_per_atom": -0.235, "structure_is_from": "the Materials Project"}], "energy_above_that_mixture_meV_per_atom": -20}, "measured": ["Measured at an unlisted temperature: a = 5.437 Å and c = 4.316 Å (Bauminger et al., Journal of Magnetism and Magnetic Materials 7, 317, 1978; COD 1524047). The relaxed volume is 5.0% smaller.", "Measured: volume 18.42 Å³/atom (diffraction)."], "notes_on_the_results": {"notes": ["Its volume ends 5% smaller than in the measured structure from which it began, which is beyond the usual error.", "The formation energy is relative to distorted bcc Eu (antiferromagnetic in r²SCAN) and hcp Zn.", "Another structure of this formula, one built by analogy with a form of BaZn₅, in space group Cmcm, lies 9 meV per atom above the crystal.", "Not all of this formula's structures in our list were calculated, and another may lie nearer to the crystal in energy than the one that is 9 meV per atom higher.", "The relaxed crystal is itself among the listed phases, one from the Materials Project, and the Materials Project or the COD lists a sample in its space group.", "A non-collinear magnetic order, of which none was calculated, is likely to be lower.", "In its magnetic order, a distortion strains the crystal by up to 0.3%, which is averaged out in the structure that is given."]}, "run_times": {"relaxation_and_ground_state": ["r²SCAN single point, 6 runs (spin-polarised): from 8 s (6 atoms, 150 k-points) to 19 s (6 atoms, 1,200 k-points) on 4 vCPUs (AMD EPYC), summing to 84 s.", "r²SCAN single point, 4 runs (12 atoms, spin-polarised): from 10 s (384 k-points, light settings) to 18 s (600 k-points) on 16 vCPUs (AMD EPYC), summing to 51 s.", "r²SCAN relaxation, 2 runs (spin-polarised): 7 s (6 atoms, 441 k-points, 4 steps) and 28 s (12 atoms, 600 k-points, 5 steps) on 16 vCPUs (AMD EPYC).", "r²SCAN single point with band energies (12 atoms, 600 k-points, bands at 182 k-points, spin-polarised): 28 s on 16 vCPUs (AMD EPYC).", "Together these used 36 vCPU-minutes."]}}